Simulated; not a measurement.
{"formula": "CaAl2Si2O7(OH)2·H2O", "space_group": "Cmcm", "property": "the elastic constants, and the bulk, shear and Young's moduli", "method": {"name": "small strains, starting from the crystal as relaxed in r²SCAN", "program": "VASP 6.6.1", "run_in": "r²SCAN", "as_run": ["VASP strained the relaxed crystal, in r²SCAN."], "in_general": "The cell is strained slightly along each independent direction, its atoms are relaxed, and the elastic constants are read from the stresses, in the ground state's own method and magnetic order. The moduli are Hill's means for a dense polycrystal at 0 K. They say how a perfect crystal gives at first, and nothing of when it yields or breaks. Our DFT code, VASP or ABINIT gives the forces and stresses, and our own scripts fit the constants to them. Outside our DFT code they also relax the atoms, and they correct VASP's stress for its cutoff."}, "notes": ["VASP strained the relaxed crystal, in r²SCAN."], "caution": "Some of these results are doubtful; see the notes after them.", "values": {"bulk_modulus_in_GPa": null, "shear_modulus_in_GPa": null, "Young's_modulus_in_GPa": null}, "structure": {"cell": {"a": 5.817, "b": 8.822, "c": 13.129}, "sites": [["Ca", "4c", 0, 0.1655, 0.25], ["Al", "8d", 0.25, 0.25, 0], ["H", "8f", 0, 0.0348, 0.5643], ["H", "8f", 0, 0.1639, 0.688], ["Si", "8f", 0, 0.4827, 0.6326], ["O", "4c", 0, 0.4501, 0.25], ["O", "4c", 0, 0.8966, 0.25], ["O", "8f", 0, 0.1428, 0.5524], ["O", "8f", 0, 0.36, 0.0652], ["O", "16h", 0.2296, 0.3821, 0.6152]], "relaxed_in": "r²SCAN", "starting_structure": "a measured one from the Crystallography Open Database"}, "notes_on_the_results": {"notes": ["Stiffness: a strain of about 1% moves atoms by up to 0.26 Å, too far for the stresses to be taken as linear in it, so there are no reliable elastic constants. The crystal is very soft along that motion, or unstable. Atoms of the site O2 move furthest, one of them roughly along a, under the strain ε₃ = −1%, ε₆ = +1.5% (x along a and y in the plane of a and b).", "A linear fit to the stresses all the same gives, in GPa, C₁₁ = 241, C₁₂ = 63.7, C₁₃ = 65.3, C₂₂ = 236, C₂₃ = 78.6, C₃₃ = 299, C₄₄ = 61.7, C₅₅ = 64.7, C₆₆ = −34.0 (atoms relaxed under strains of about 1%, x along a and y in the plane of a and b). By those the crystal would be mechanically unstable. These numbers may be far off, and don't count as results."]}, "run_times": {"this_calculation": ["The learned potential PET-OMat, finite-difference Hessian to precondition DFT's relaxation, 6 runs (38 atoms): 12 to 15 s each on 4 vCPUs (Intel Xeon), summing to 84 s.", "VASP, r²SCAN relaxation in a fixed cell for the elastic constants, 6 runs (38 atoms, 64 k-points): from 16 min (4 steps) to 87 min (12 steps) on 16 vCPUs, summing to 3.9 h.", "Together these used 62 vCPU-hours."]}}